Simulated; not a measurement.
{"formula": "Cs8Au3Cl4", "space_group": "C2/m", "property": "relaxed structure and formation energy", "method": {"name": "r²SCAN+rVV10", "program": "our DFT code"}, "notes": ["A learned potential took the relaxation's first steps, and DFT finished it. No distortion of lower symmetry was looked for, except any that an order of spins or orbitals brings, so the crystal may be unstable against one.", "The values with spin–orbit coupling rest on a further run, with no atom moved and the spins started along c. All the others leave it out. In our tests on six compounds, our DFT code and VASP differed by 0.01 eV per atom on average in the coupling's effect on the formation energy.", "In our tests the cohesive energies of 22 transition metals missed by 0.4 eV per atom on average, and a compound carries its elements' errors in proportion.", "A label such as Cs1 counts that element's sites, in the structure's order.", "The formation energy is relative to bcc Cs, fcc Au and Cl₂ molecules.", "Our list of phases has no other structure of this formula, so none was compared.", "Its gap is called direct or indirect in the zone of the magnetic cell, which is twice as large as the crystal's primitive cell and folds its bands.", "With spin–orbit coupling a gap in r²SCAN+rVV10 is usually too narrow, so it needn't be nearer the real one than the gap without.", "r²SCAN+rVV10 can choose the wrong magnetic order, or give one to a crystal that really has none."], "values": {"formation_energy_eV_per_atom": -1.301, "energy_above_hull_meV_per_atom": 81, "cohesive_energy_eV_per_atom": 2.83, "band_gap_eV": 0.14, "gap_is_direct": false, "least_direct_gap_eV": 0.34, "density_g_per_cm3": 4.27, "volume_Å3_per_atom": 46.54, "magnetic_order": "antiferromagnetic", "kind_of_order_is_decided_in_this_method": true, "net_moment_μB_per_formula_unit": 0.0, "formation_energy_with_spin_orbit_eV_per_atom": -1.277, "band_gap_with_spin_orbit_eV": 0.0, "dimensions_of_bonding": 3, "is_polar": false, "nearest_neighbours_Å": {"Cs–Cl": 3.43, "Cs–Au": 3.51}, "neighbours": {"Cs1": "3 Cl (1 at 3.48 and 2 at 3.53 Å) and 3 Au (2 at 3.51 and 1 at 3.56 Å)", "Cs2": "3 Cl (1 at 3.45 and 2 at 3.51 Å) and 2 Au at 3.53 Å", "Cs3": "4 Cl (1 at 3.47, 1 at 3.48 and 2 at 3.52 Å) and 1 Au at 3.58 Å", "Cs4": "2 Cl at 3.43 and 3.45 Å and 3 Au (2 at 3.52 and 1 at 3.58 Å)", "Au1": "6 Cs (2 at 3.56 and 4 at 3.58 Å) [octahedron]", "Au2": "6 Cs (2 at 3.51, 2 at 3.52 and 2 at 3.53 Å) [octahedron]", "Cl1 and Cl2": "6 Cs at 3.43 to 3.48 Å [ClCs₆ octahedron]", "Cl3": "6 Cs (2 at 3.51, 2 at 3.52 and 2 at 3.53 Å) [ClCs₆ octahedron]"}, "lowest_mixture_of_other_formulas": [{"formula": "CsCl", "space_group": "Pm-3m", "share_of_atoms": 0.533, "formation_energy_eV_per_atom": -2.341, "structure_is_from": "the Materials Project"}, {"formula": "Cs5Au4", "space_group": "Pnma", "share_of_atoms": 0.36, "formation_energy_eV_per_atom": -0.295, "structure_is_by_analogy": true}, {"formula": "Cs5Au3", "space_group": "P4/ncc", "share_of_atoms": 0.107, "formation_energy_eV_per_atom": -0.253, "structure_is_from": "Alexandria"}], "energy_above_that_mixture_meV_per_atom": 81}, "structure": {"cell": {"a": 14.052, "b": 14.082, "c": 9.892, "beta": 134.5}, "sites": [["Cs", "4g", 0, 0.2527, 0], ["Cs", "4h", 0, 0.2547, 0.5], ["Cs", "4i", 0.2566, 0, 0.5074], ["Cs", "4i", 0.2616, 0, 0.0136], ["Au", "2a", 0, 0, 0], ["Au", "4e", 0.25, 0.25, 0], ["Cl", "2b", 0, 0.5, 0], ["Cl", "2d", 0, 0.5, 0.5], ["Cl", "4f", 0.25, 0.25, 0.5]], "relaxed_in": "r²SCAN+rVV10", "before_relaxation": {"source": "a calculated one from the Alexandria database", "space_group": "C2/m", "cell": {"a": 14.463, "b": 14.485, "c": 10.181, "beta": 134.54}, "sites": [["Cs", "4g", 0, 0.2522, 0], ["Cs", "4h", 0, 0.2563, 0.5], ["Cs", "4i", 0.2588, 0, 0.5087], ["Cs", "4i", 0.2643, 0, 0.0162], ["Au", "2a", 0, 0, 0], ["Au", "4e", 0.25, 0.25, 0], ["Cl", "2b", 0, 0.5, 0], ["Cl", "2d", 0, 0.5, 0.5], ["Cl", "4f", 0.25, 0.25, 0.5]]}}, "notes_on_the_results": {"notes": ["The hull is built from a list of measured and predicted phases of these elements, in the same method. Most of those were relaxed by a learned potential and then loosely by DFT, which in a few left the potential's cell as it was. Unlike the crystal, the competing phases and elements weren't searched for opposed orders of spins that no one atom holds, which could lower some of them.", "Each spin is spread over several atoms or lies between them. The spin density's absolute value adds up to 0.91 μB per formula unit, and the moments within atomic spheres, without their signs, to 0.09. The state that counts as parallel spins has a net moment of 1.00 μB per formula unit.", "With spin–orbit coupling any gap is at most 0.02 eV.", "Another opposed order of its spins, which wasn't relaxed, may lie as low, and would have somewhat different moments and bands."], "on_the_method": {"known_error": "On compounds with a large volume per atom in our tests, it missed measured formation enthalpies by 0.06 eV per atom and volumes by 1.7% on average. Its competing phases and elements may have used any of our builds. Put on one zero, their energies agreed within 0.13 meV per atom in nine of ten, but about one magnetic run in fifty ended in another state."}}, "run_times": {"relaxation_and_ground_state": ["The learned potential PET-MAD, first guess at the structure, which DFT may not use (15 atoms): 12 s on 4 vCPUs (AMD EPYC).", "Our DFT code, r²SCAN+rVV10 single point, 11 runs: from 7 s (15 atoms, 48 k-points, light settings) to 41 s (15 atoms, 48 k-points, spin-polarised, light settings) on 16 vCPUs, summing to 3.2 min.", "Our DFT code, r²SCAN+rVV10 relaxation, 5 runs (15 atoms): from 23 s (60 k-points, 5 steps) to 36 s (60 k-points, spin-polarised, 5 steps) on 16 vCPUs (AMD EPYC), summing to 2.3 min.", "Our DFT code, r²SCAN+rVV10 single point, 29 runs (spin-polarised): from 17 s (15 atoms, 24 k-points, light settings) to 6.8 min (30 atoms, 64 k-points) on 16 vCPUs (Intel Xeon), summing to 40 min.", "Our DFT code, r²SCAN+rVV10 relaxation (30 atoms, 64 k-points, spin-polarised, 2 steps): 93 s on 16 vCPUs (Intel Xeon).", "Our DFT code, r²SCAN+rVV10 single point with band energies, 3 runs (30 atoms, spin-polarised): from 2.1 min (8 k-points, bands at 10 k-points) to 6.0 min (64 k-points, bands at 44 k-points) on 16 vCPUs (Intel Xeon), summing to 10 min.", "Our DFT code, r²SCAN+rVV10+SOC single point with band energies (30 atoms, 8 k-points, bands at 10 k-points): 17 min on 16 vCPUs (Intel Xeon).", "Together these used 20 vCPU-hours."]}}